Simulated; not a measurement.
{"formula": "CuMnHfS4", "space_group": "Imma", "property": "dielectric response", "method": {"name": "PBEsol+U (U = 3.9 eV on Mn) perturbation theory, at 0 K", "program": "dft", "known_error": "In our tests of PBEsol on magnetic insulators, nearly all with a U, the electronic permittivity was typically 17% above the measured one (17 crystals, whose mean errors ran from 5 to 40%), and the static one typically 15% off, mostly too high, and at worst by about 43% (19, many measured at room temperature)."}, "notes": ["HSE06, or a U, can also open a gap in a crystal that is really a metal, and an insulator's response then doesn't apply to it.", "The remaining notes are on the crystal's structure and ground state.", "r²SCAN can give a metal moments that are too large, or that the real one lacks, and can choose the wrong order."], "caution": "Some of these results are doubtful; see the notes after them.", "structure": {"cell": {"a": 7.162, "b": 7.097, "c": 10.498}, "sites": [["Cu", "4e", 0, 0.25, 0.6124], ["Mn", "4a", 0, 0, 0], ["Hf", "4c", 0.25, 0.25, 0.25], ["S", "8h", 0, 0.0014, 0.2506], ["S", "8i", 0.2308, 0.25, 1.005]], "relaxed_in": "r²SCAN", "starting_structure": "a calculated one, made by putting other elements into a structure from the Materials Project or the Crystallography Open Database and relaxing it with the learned potential PET-OMat"}, "values": {"static_permittivity": null, "electronic_permittivity": null, "ionic_permittivity": null, "refractive_index": null, "principal_refractive_indices": null, "birefringence": null, "reflectance_below_the_gap": null, "electronic_polarisability_Å3_per_formula_unit": null, "static_permittivity_tensor": null, "electronic_permittivity_tensor": null, "born_charges_e": null, "infrared_active_frequencies_cm-1": null, "permittivity_that_each_adds": null, "other_optical_frequencies_cm-1": null, "highest_polar_longitudinal_frequency_cm-1": null}, "ground_state": {"method": "r²SCAN", "program": "dft", "energy_above_hull_meV_per_atom": 2, "magnetic_order": "antiferromagnetic", "kind_of_order_is_decided_in_this_method": false}, "notes_on_the_results": {"notes": ["No permittivity is given. In r²SCAN the gap is under 0.3 eV, so the crystal was relaxed again in PBEsol+U, with a U of 3.9 eV on Mn. These results are for that crystal, and the structure that is given is the one from which it began. The new cell is 0.8% smaller. In PBEsol+U the crystal has no gap, so it screens a steady field completely.", "The crystal has no gap in r²SCAN, and a separate run found one of 0.40 eV in HSE06. That gap is without spin–orbit coupling, which could narrow or close it.", "The remaining notes are on the crystal's structure and ground state.", "The magnetic order is undecided, since the lowest states are too close to rank with confidence.", "Against the structure on which the magnetic orders were first compared, the lowest one's relaxation strains the crystal by up to 3.2% and shifts atoms by up to 0.06 Å.", "The ground state's bands, in r²SCAN, touch or overlap only slightly, and that functional can close a real gap."]}, "run_times": {"this_property": ["r²SCAN+U single point, 4 runs (14 atoms, spin-polarised): from 8 s (3×3×3 k-mesh, light settings) to 26 s (48 k-points) on 4 vCPUs (AMD EPYC), summing to 74 s.", "r²SCAN+U single point (14 atoms, 7×7×7 k-mesh, spin-polarised): 36 s on 16 vCPUs (AMD EPYC).", "r²SCAN+U search for the lowest filling of the orbitals, 2 runs (14 atoms, 2×2×2 k-mesh, spin-polarised, light settings): 19 s each on 4 vCPUs (AMD EPYC).", "r²SCAN+U relaxation (14 atoms, 144 k-points, spin-polarised, 6 steps): 32 s on 16 vCPUs (AMD EPYC).", "PBEsol+U single point, 4 runs (14 atoms, spin-polarised): from 8 s (3×3×3 k-mesh, light settings) to 15 s (48 k-points) on 4 vCPUs (AMD EPYC), summing to 45 s.", "PBEsol+U single point (14 atoms, 7×7×7 k-mesh, spin-polarised): 22 s on 16 vCPUs (AMD EPYC).", "PBEsol+U search for the lowest filling of the orbitals, 2 runs (14 atoms, 2×2×2 k-mesh, spin-polarised, light settings): 13 to 21 s each on 4 vCPUs (AMD EPYC).", "PBEsol+U relaxation (14 atoms, 144 k-points, spin-polarised, 7 steps): 32 s on 16 vCPUs (AMD EPYC).", "PBEsol+U single point with band energies (14 atoms, 7×7×7 k-mesh, bands at 239 k-points, spin-polarised): 59 s on 16 vCPUs (AMD EPYC).", "Together these used 61 vCPU-minutes."]}}